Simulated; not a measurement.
{"formula": "C15H15N5O2", "space_group": "P-1", "property": "electric field gradients and quadrupole couplings", "method": {"name": "r²SCAN+rVV10", "program": "dft", "known_error": "In our tests on 74 crystals, 83 quadrupole couplings of various elements lay typically 10% from the measured ones, and within 25% four times in five, though small ones can be far off."}, "notes": ["The gradients are for atoms at rest. Vzz is the tensor's principal value of largest size. A coupling is the size of eQVzz/h, for the isotope's tabulated quadrupole moment Q (Stone, IAEA, INDC(NDS)-0833, 2021). A site's number counts its element's sites in the structure's order.", "Our tests had no ²H, and no ¹⁴N in a molecule. Where water or a CH₃, NH₃ or NH₄ group turns, a measured coupling is an average, and can be far smaller."], "caution": "Some of these results are doubtful; see the notes after them.", "structure": {"cell": {"a": 6.518, "b": 9.166, "c": 12.025, "alpha": 83.81, "beta": 89.96, "gamma": 74.74}, "sites": [["C", "2i", -0.0027, 0.2596, 0.0496], ["C", "2i", 0.0112, 0.3665, 0.1208], ["C", "2i", 0.0956, 0.1158, 0.1058], ["C", "2i", 0.166, 0.1378, 0.211], ["C", "2i", 0.2251, 0.074, 0.6069], ["C", "2i", 0.2377, 0.0365, 0.3122], ["C", "2i", 0.2505, 0.011, 0.5046], ["C", "2i", 0.2529, 0.9769, 0.7044], ["C", "2i", 0.3036, 0.8191, 0.699], ["C", "2i", 0.3055, 0.8501, 0.5077], ["C", "2i", 0.3155, 0.8727, 0.3151], ["C", "2i", 0.3753, 0.7945, 0.2173], ["C", "2i", 0.4589, 0.5885, 0.126], ["C", "2i", 0.4653, 0.3006, 0.9355], ["C", "2i", 0.4809, 0.8295, 0.1213], ["H", "2i", 0.0353, 0.4692, 0.6216], ["H", "2i", 0.0445, 0.5109, 0.8901], ["H", "2i", 0.0754, 0.7168, 0.0332], ["H", "2i", 0.1107, 0.0074, 0.0753], ["H", "2i", 0.1345, 0.3435, 0.2859], ["H", "2i", 0.1884, 0.4887, 0.4386], ["H", "2i", 0.182, 0.1969, 0.6062], ["H", "2i", 0.2318, 0.0198, 0.7851], ["H", "2i", 0.2814, 0.595, 0.275], ["H", "2i", 0.3193, 0.742, 0.7756], ["H", "2i", 0.3238, 0.5645, 0.5876], ["H", "2i", 0.3777, 0.3122, 1.0116], ["H", "2i", 0.4325, 0.3889, 0.5804], ["H", "2i", 0.4617, 0.4748, 0.1094], ["H", "2i", 0.4824, 0.0637, 0.9028], ["O", "2i", 0.1173, 0.507, 0.364], ["O", "2i", 0.2954, 0.4669, 0.5733], ["N", "2i", 0.1127, 0.2919, 0.2168], ["N", "2i", 0.2156, 0.1012, 0.4062], ["N", "2i", 0.3297, 0.7562, 0.6042], ["N", "2i", 0.3426, 0.7846, 0.4118], ["N", "2i", 0.3657, 0.6463, 0.218]], "relaxed_in": "r²SCAN+rVV10", "starting_structure": "a measured one from the Crystallography Open Database"}, "values": {"sites": {"C1": {"Vzz_1e21_V_per_m2": 1.58, "asymmetry": 0.17}, "C2": {"Vzz_1e21_V_per_m2": -2.3, "asymmetry": 0.18}, "C3": {"Vzz_1e21_V_per_m2": 1.89, "asymmetry": 0.34}, "C4": {"Vzz_1e21_V_per_m2": -1.7, "asymmetry": 0.91}, "C5": {"Vzz_1e21_V_per_m2": 3.46, "asymmetry": 0.21}, "C6": {"Vzz_1e21_V_per_m2": 2.55, "asymmetry": 0.27}, "C7": {"Vzz_1e21_V_per_m2": 2.3, "asymmetry": 0.83}, "C8": {"Vzz_1e21_V_per_m2": 2.84, "asymmetry": 0.14}, "C9": {"Vzz_1e21_V_per_m2": 3.15, "asymmetry": 0.54}, "C10": {"Vzz_1e21_V_per_m2": 1.99, "asymmetry": 0.59}, "C11": {"Vzz_1e21_V_per_m2": 2.71, "asymmetry": 0.38}, "C12": {"Vzz_1e21_V_per_m2": 1.74, "asymmetry": 0.92}, "C13": {"Vzz_1e21_V_per_m2": -2.21, "asymmetry": 0.07}, "C14": {"Vzz_1e21_V_per_m2": 1.59, "asymmetry": 0.21}, "C15": {"Vzz_1e21_V_per_m2": 1.8, "asymmetry": 0.28}, "H1": {"Vzz_1e21_V_per_m2": 3.43, "asymmetry": 0.11, "isotope": "2H", "quadrupole_coupling_size_MHz": 0.237, "highest_NQR_line_MHz": 0.184}, "H2": {"Vzz_1e21_V_per_m2": 2.94, "asymmetry": 0.09, "isotope": "2H", "quadrupole_coupling_size_MHz": 0.203, "highest_NQR_line_MHz": 0.157}, "H3": {"Vzz_1e21_V_per_m2": 3.0, "asymmetry": 0.07, "isotope": "2H", "quadrupole_coupling_size_MHz": 0.208, "highest_NQR_line_MHz": 0.16}, "H4": {"Vzz_1e21_V_per_m2": 3.01, "asymmetry": 0.06, "isotope": "2H", "quadrupole_coupling_size_MHz": 0.208, "highest_NQR_line_MHz": 0.159}, "H5": {"Vzz_1e21_V_per_m2": 2.82, "asymmetry": 0.13, "isotope": "2H", "quadrupole_coupling_size_MHz": 0.195, "highest_NQR_line_MHz": 0.152}, "H6": {"Vzz_1e21_V_per_m2": 3.16, "asymmetry": 0.14, "isotope": "2H", "quadrupole_coupling_size_MHz": 0.219, "highest_NQR_line_MHz": 0.172}, "H7": {"Vzz_1e21_V_per_m2": 2.83, "asymmetry": 0.04, "isotope": "2H", "quadrupole_coupling_size_MHz": 0.195, "highest_NQR_line_MHz": 0.148}, "H8": {"Vzz_1e21_V_per_m2": 2.91, "asymmetry": 0.06, "isotope": "2H", "quadrupole_coupling_size_MHz": 0.201, "highest_NQR_line_MHz": 0.154}, "H9": {"Vzz_1e21_V_per_m2": 2.75, "asymmetry": 0.16, "isotope": "2H", "quadrupole_coupling_size_MHz": 0.19, "highest_NQR_line_MHz": 0.15}, "H10": {"Vzz_1e21_V_per_m2": 2.79, "asymmetry": 0.07, "isotope": "2H", "quadrupole_coupling_size_MHz": 0.193, "highest_NQR_line_MHz": 0.148}, "H11": {"Vzz_1e21_V_per_m2": 2.94, "asymmetry": 0.13, "isotope": "2H", "quadrupole_coupling_size_MHz": 0.203, "highest_NQR_line_MHz": 0.159}, "H12": {"Vzz_1e21_V_per_m2": 3.01, "asymmetry": 0.07, "isotope": "2H", "quadrupole_coupling_size_MHz": 0.208, "highest_NQR_line_MHz": 0.16}, "H13": {"Vzz_1e21_V_per_m2": 3.3, "asymmetry": 0.11, "isotope": "2H", "quadrupole_coupling_size_MHz": 0.228, "highest_NQR_line_MHz": 0.177}, "H14": {"Vzz_1e21_V_per_m2": 3.0, "asymmetry": 0.09, "isotope": "2H", "quadrupole_coupling_size_MHz": 0.207, "highest_NQR_line_MHz": 0.16}, "H15": {"Vzz_1e21_V_per_m2": 3.02, "asymmetry": 0.05, "isotope": "2H", "quadrupole_coupling_size_MHz": 0.208, "highest_NQR_line_MHz": 0.159}, "O1": {"Vzz_1e21_V_per_m2": -12.7, "asymmetry": 0.83, "isotope": "17O", "quadrupole_coupling_size_MHz": 7.85, "highest_NQR_line_MHz": 2.14}, "O2": {"Vzz_1e21_V_per_m2": -12.3, "asymmetry": 0.83, "isotope": "17O", "quadrupole_coupling_size_MHz": 7.59, "highest_NQR_line_MHz": 2.06}, "N1": {"Vzz_1e21_V_per_m2": -3.79, "asymmetry": 0.71, "Vzz_axis": "at 89° to the line to its nearest atom, an H", "isotope": "14N", "quadrupole_coupling_size_MHz": 1.87, "highest_NQR_line_MHz": 1.74}, "N2": {"Vzz_1e21_V_per_m2": -9.46, "asymmetry": 0.19, "Vzz_axis": "at 58° to its shortest bond (to C)", "isotope": "14N", "quadrupole_coupling_size_MHz": 4.68, "highest_NQR_line_MHz": 3.73}, "N3": {"Vzz_1e21_V_per_m2": -8.21, "asymmetry": 0.17, "Vzz_axis": "at 56° to its shortest bond (to C)", "isotope": "14N", "quadrupole_coupling_size_MHz": 4.06, "highest_NQR_line_MHz": 3.21}, "N4": {"Vzz_1e21_V_per_m2": -8.41, "asymmetry": 0.17, "Vzz_axis": "at 59° to its shortest bond (to C)", "isotope": "14N", "quadrupole_coupling_size_MHz": 4.16, "highest_NQR_line_MHz": 3.29}, "N5": {"Vzz_1e21_V_per_m2": -4.04, "asymmetry": 0.62, "Vzz_axis": "at 89° to the line to its nearest atom, an H", "isotope": "14N", "quadrupole_coupling_size_MHz": 2.0, "highest_NQR_line_MHz": 1.81}}}, "ground_state": {"method": "r²SCAN+rVV10", "program": "dft", "energy_above_hull_meV_per_atom": 190, "magnetic_order": "none"}, "notes_on_the_results": {"notes": ["By Löwdin's projections, N2's p orbital along the axis of Vzz holds 1.61 electrons, and the two across it 1.14 each on average; N3's p orbital along the axis of Vzz holds 1.57 electrons, and the two across it 1.16 each on average; N4's p orbital along the axis of Vzz holds 1.57 electrons, and the two across it 1.17 each on average. These counts move charge from anions to cations, so they compare only between sites with like neighbours, and to about 0.03 electron. In our tests such counts followed large changes of a gradient, but not always those of about 10%.", "Where the asymmetry is near 1, Vzz's sign and axis say little.", "The remaining notes are on the crystal's structure and ground state.", "Its volume ends 7% smaller than in the measured structure from which it began. The calculation leaves out thermal and zero-point expansion.", "In our tests on crystals of molecules, so narrow a gap in r²SCAN+rVV10 was typically 25 to 40% narrower than HSE06's, which may itself be too narrow."]}, "run_times": {"this_property": ["r²SCAN+rVV10 single point with electric field gradients (74 atoms, 72 k-points): 54 s on 16 vCPUs (Intel Xeon).", "r²SCAN+rVV10 single point (74 atoms, 72 k-points): 82 s on 16 vCPUs (Intel Xeon).", "Together these used 36 vCPU-minutes."]}}